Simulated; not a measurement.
{"property": "capture of carriers at a defect's level", "host": "monoclinic HfO₂", "formula": "HfO2", "space_group": "P2_1/c", "defect": "N on a site of O next to Y on a site of Hf", "symbol": "N_O–Y_Hf", "level": "(0/-1)", "lies_on": "site 1 of O's 2 kinds (4 Hf at a mean 2.20 Å in the crystal)", "method": "Every value is calculated by DFT, and not measured, in our plane-wave PAW DFT code. Each is under its method's name: the screened hybrid HSE06; DD-r²SCAN, which is r²SCAN with a share of 1/ε∞ = 0.22 of unscreened exact exchange; the middle-range hybrid HISS; or plain r²SCAN, whose gap is too narrow. The cell has 144 sites, on r²SCAN's lattice, with one mean-value k-point and smooth cutoffs centred on 510 eV (HSE06 and HISS) and 540 eV (DD-r²SCAN and r²SCAN). Each charge's start came from a search of many sites, shapes and spins in r²SCAN and HSE06, on an earlier build. HSE06 relaxed those starts. To find two states that a downhill path joins, one charge's structure is then given the other charge and relaxed. Each method relaxed both states at those spins, and followed each along the line through the minima, with closed shells kept unpolarised. Lower electronic states were searched for at both minima's structures, and not at the other points. The points take a looser SCF tolerance than the default, which moved a test's energy by under 0.2 meV. Where the carrier leaves its orbital on the defect, the difference of the two curves is extended as a straight line. Levels have Kumagai and Oba's correction (Phys. Rev. B 89, 195205), and count from that method's own band edges. The ions beyond the cell are added, as a second vibration that a point charge displaces, to the relaxation energies, Huang–Rhys factors, light, barriers and cross-sections. Cross-sections follow Alkauskas, Yan and Van de Walle (Phys. Rev. B 90, 075202), on each method's anharmonic curves. All take HSE06's electron–phonon coupling with the bands within 26 meV of the edge, uncorrected for the cell's charge, and a point charge's Sommerfeld factor at HSE06's harmonic mean mass. That analysis is by our own code. There is no spin–orbit coupling, dispersion term, vibrational entropy or narrowing of the gap by vibrations.", "lab_check": {"result": "This kind missed most of the marks that were set before it was compared with measurements. Only its levels passed. The figures are HSE06's, mostly for Si, Ge and GaN, and no gate oxide or silicon nitride was checked.", "levels": "Passed in HSE06 and DD-r²SCAN, and missed in the other two. 55 of 57 were found, and missed by 0.13 eV on average (10% of the gap), and by up to 0.67. DD-r²SCAN's missed by 0.13, HISS's by 0.18 and r²SCAN's by 0.28. Differences within a host missed by 0.14 eV, which is 90% of their mean size, though those over 0.2 eV had the right sign in 93% of pairs. The only three in oxides (Ga₂O₃ and ZnO) were all about 0.4 eV too shallow (34 to 71% of their depth). HSE06's gaps of GaN and AlN are 8% too narrow, and the other hybrids' 5 to 16% too wide. Oxides' gaps may be further off.", "relaxation_energies": "Missed. 20 were too large by 0.17 eV on average (53% of the measured mean), as an offset and not a factor, and the other hybrids' were larger still. In GaN about 0.07 eV of that comes from how the measured ones are defined. Changes within a host were good to 28%, and those over 0.1 eV had the right sign in 96% of pairs. Ten phonon energies were 37% too low, largely as they leave out the ions beyond the cell.", "light": "Missed. All 16 energies were too low, by 0.45 eV on average (17%; DD-r²SCAN's missed by 12% and HISS's by 11%) and by up to 1.3 in ZnO, though changes over 0.2 eV within a host all had the right sign. Ten widths in GaN were within 11% on average, but their order was unreliable.", "cross_sections": "Missed badly. 30 of 44 got a value. The 16 that release under three times their relaxation energy were off by a median factor of 10, and by up to 10⁵. The other 14 were off by a median factor of about 6,000, and by up to 10¹⁰ or more, nearly all too low, as were all 7 at attractive centres.", "barriers": "Missed. The cross-sections' own had a value for only 11, which missed by 0.02 eV on average, or as much as their size. Of the 16 classical barriers on the curves, 8 were under 0.1 eV, and the rest were 0.12 to 2.3 eV. So a high barrier or a small cross-section here doesn't show that the real capture is slow."}, "known_error": "A random sample, of 69 levels of 25 defects, was repeated in HSE06 in a cell about twice as large, at one k-point. In gaps over 2 eV the levels moved by 0.3% of the gap on average, the relaxation energies by 1.5% of their mean and the barriers by 5% of theirs. In narrower gaps those were 1.3%, 7% and 27%, the last mostly in a few cases. Cross-sections typically moved under twofold, but at worst by over 10⁵ (in Ge). By the later, fuller set of those repeats, about one in nine distances between the minima, and one in seven Huang–Rhys factors, moved by 10% or more. Searching 26 crossings in all coordinates changed their barriers by about 20% of their mean, and lowered 5 by over 0.1 eV. In a small cell, VASP's HSE06 repeated 172 sums of the two relaxation energies to 0.3% of their mean in the wider gaps, and to 0.5% in the narrower. In one more it ended in another electronic state, and was 55% higher. A barrier that rests on an extended curve is rough. Searching 61 defects again, with three times the random moves, found a lower state at 7 of their 183 stable charges (4%).", "definitions": "Q is the mass-weighted distance along the straight line from the higher charge's minimum (x = 0) to the lower's (x = 1). A charge's relaxation energy is its energy at the other's structure above its own minimum. Its phonon energy is from the cell's curvature along Q about that minimum, and its Huang–Rhys factor counts the phonons in its relaxation. A barrier on the curves is the least classical energy at which the two states meet, with the carrier at its band's edge. Tunnelling or a crossing off the line can make a real activation energy far lower, and a repulsive centre's field adds to it. Marcus's is (released − λ)²/4λ, for the mean relaxation energy λ, where the two are within twofold. A capture is inverted if it releases more than the final charge's relaxation energy. Light's energies are vertical ones, between the level and that band's edge. They're given where they lie in the gap and both charges keep the carrier on the defect, and don't show that it glows. A width is at half height, for a Gaussian. It takes one vibration along the line for all those in the cell, and so is narrower than they would give wherever soft and stiff ones both take part. A cross-section is for direct capture by many phonons alone, into one final structure, and is the coefficient over √(3kT/m), with the density-of-states mass. It leaves out capture through excited or hydrogen-like states, other vibrations, Auger capture and light, so a real one can be far larger. The carrier is taken to be in its band, though many oxides trap holes by themselves. A host's atom between the sites, with an empty site beside it, has sometimes just swung aside by about 1 Å, with its bonds whole. A small v is a vacancy.", "notes_with_values_in_HSE06_unless_they_name_another_method": ["In this host HSE06 traps a hole with no defect, about 0.11 eV from its band's edge. So a defect binds one only by as much as its level is deeper than that.", "Some of these results are doubtful; see the notes after them."], "band_gap_eV": {"HSE06": 5.72, "DD-r²SCAN": 6.58, "HISS": 6.58, "r²SCAN": 4.59}, "level_above_valence_band_eV": {"HSE06": 1.35, "DD-r²SCAN": 1.5, "HISS": 1.72, "r²SCAN": 0.43}, "distance_between_the_minima_u½Å": {"HSE06": 5.38, "DD-r²SCAN": 5.37, "HISS": 5.44, "r²SCAN": 5.24}, "longest_move_of_an_atom_Å": {"HSE06": 0.8, "DD-r²SCAN": 0.8, "HISS": 0.81, "r²SCAN": 0.77}, "part_of_each_relaxation_energy_from_ions_beyond_the_cell_eV": 0.28, "states": [{"charge": 0, "net_spin_μB": 0, "structure_in_HSE06": "One N lies 0.72 Å from a 4-fold site of O, with 1 O at 1.54 Å, 3 Hf at 2.12 to 2.27 Å and 1 Y at 3.03 Å. One Y lies on a 7-fold site of Hf, with 6 O at 2.12 to 2.30 Å and 1 N at 3.03 Å. Those two atoms are 3.03 Å apart.", "relaxation_energy_eV": {"HSE06": 1.85, "DD-r²SCAN": 1.85, "HISS": 2.16, "r²SCAN": 1.09}, "phonon_energy_meV": {"HSE06": 64, "DD-r²SCAN": 62, "HISS": 69, "r²SCAN": 55}, "Huang_Rhys_factor": {"HSE06": 28.0, "DD-r²SCAN": 29.0, "HISS": 31.0, "r²SCAN": 18.0}}, {"charge": -1, "net_spin_μB": 1, "structure_in_HSE06": "One N lies on a 4-fold site of O, with 3 Hf at 2.15 to 2.22 Å, 1 Y at 2.45 Å and 4 O at 2.60 to 2.73 Å. One Y lies on a 7-fold site of Hf, with 6 O at 2.14 to 2.32 Å and 1 N at 2.45 Å. Those two atoms are 2.45 Å apart.", "relaxation_energy_eV": {"HSE06": 4.2, "DD-r²SCAN": 4.52, "HISS": 4.72, "r²SCAN": 4.02}, "phonon_energy_meV": {"HSE06": 33, "DD-r²SCAN": 34, "HISS": 34, "r²SCAN": 32}, "Huang_Rhys_factor": {"HSE06": 120.0, "DD-r²SCAN": 130.0, "HISS": 130.0, "r²SCAN": 120.0}}], "electron_capture": {"reaction": "N_O–Y_Hf(0) + e⁻ → N_O–Y_Hf(-1)", "centre": "neutral", "energy_released_eV": {"HSE06": 4.37, "DD-r²SCAN": 5.08, "HISS": 4.85, "r²SCAN": 4.16}, "barrier_rests_on_an_extended_curve_in": "HSE06, DD-r²SCAN, HISS and r²SCAN", "barrier_on_the_curves_eV": {"HSE06": 0.0, "DD-r²SCAN": 0.02, "HISS": 0.0, "r²SCAN": 0.0}, "emitted_light_eV": {"HSE06": 0.16, "DD-r²SCAN": 0.56, "HISS": 0.14, "r²SCAN": 0.14}, "no_cross_section": "No usable electron–phonon coupling was obtained."}, "hole_capture": {"reaction": "N_O–Y_Hf(-1) + h⁺ → N_O–Y_Hf(0)", "centre": "attractive", "energy_released_eV": {"HSE06": 1.35, "DD-r²SCAN": 1.5, "HISS": 1.72, "r²SCAN": 0.43}, "barrier_on_the_curves_eV": {"DD-r²SCAN": 0.07}, "absorbed_light_that_frees_the_carrier_eV": {"HSE06": 5.56, "DD-r²SCAN": 6.02, "HISS": 6.44, "r²SCAN": 4.44}, "doubts_on_the_cross_section": "The coupling was taken at a minimum beyond the stretch over which the curves follow one orbital, so it may be another orbital's. An attractive centre often captures much faster through its hydrogen-like states. A value over 1.4e-14 cm² passes what s-wave scattering allows at 300 K, so it only shows that the capture is very fast.", "direct_multiphonon_cross_section_at_300_K_cm²": {"HSE06": 6.6e-15, "DD-r²SCAN": 1.1e-13, "HISS": 3.3e-14, "r²SCAN": 3.2e-18}, "its_range_among_the_hybrids_in_decades": 1.2, "in_HSE06": {"coupling_eV_per_u½Å": 0.017, "coupling_taken_at": "N_O–Y_Hf(0)", "Sommerfeld_factor_at_300_K": 15.0, "coefficient_at_300_K_cm³_per_s": 4.4e-08, "cross_section_cm²": {"150 K": 1.4e-15, "450 K": 1.4e-14}, "its_activation_energy_near_300_K_eV": 0.05}}, "agreement_between_methods": {"the_level_lies": {"in the gap's lower half": "HSE06, DD-r²SCAN, HISS and r²SCAN"}, "the_lower_barrier_on_the_curves_is": {"the electron's": "HSE06, DD-r²SCAN, HISS and r²SCAN"}, "the_electron's_capture_is": {"inverted": "HSE06, DD-r²SCAN, HISS and r²SCAN"}, "the_hole's_capture_is": {"not inverted": "HSE06, DD-r²SCAN, HISS and r²SCAN"}, "range_of_λ_among_the_hybrids_as_percent_of_its_mean": 13}, "atoms_in_HSE06": {"orbital_that_takes_the_carrier": "By Löwdin's projections at x = 0.43 and one k-point, which can make like atoms differ, it has 53% on N1 (mostly p) and 23% on O1 (mostly p), and 1% on the half of the atoms that is furthest from the defect.", "bonds_and_near_distances_that_change_most_Å_from_0_to_-1": ["O1–N1 1.537 → 2.793", "O1–Hf3 2.980 → 3.590", "N1–Y1 3.028 → 2.445", "Hf5–O1 2.404 → 2.044", "Hf4–O1 2.269 → 2.047", "Hf5–O11 2.124 → 2.240"], "columns": "atom | place at x = 0, in Å from the defect's middle | move to x = 1, in Å | moments at x = 0 and 1, in μB | Bader charges likewise", "nearest_atoms": ["N1 | 0.82 -0.77 1.02 | -0.35 0.36 -0.24 | 0.00 0.70 | -1.04 -1.34", "Y1 | -0.82 0.77 -1.02 | 0.02 -0.02 0.05 | 0.00 0.06 | 2.25 2.25", "O1 | 1.73 -1.90 1.52 | 0.45 -0.64 -0.16 | 0.00 0.03 | -0.98 -1.35", "Hf1 | 1.43 -1.88 -0.68 | 0.01 -0.01 0.12 | 0.00 0.02 | 2.69 2.74", "O2 | -2.65 1.80 -1.28 | 0.03 0.03 -0.01 | 0.00 0.01 | -1.37 -1.37", "O3 | -1.85 -0.92 -0.17 | -0.12 0.03 -0.03 | 0.00 0.02 | -1.38 -1.36", "O4 | -0.04 2.11 0.56 | -0.03 0.15 -0.03 | 0.00 0.02 | -1.43 -1.41", "Hf2 | 1.07 1.14 2.15 | -0.05 0.05 -0.04 | 0.00 0.02 | 2.73 2.72", "O5 | -1.56 0.05 -3.00 | 0.00 -0.02 0.04 | 0.00 0.00 | -1.37 -1.37", "Hf3 | -1.22 -1.49 1.71 | -0.02 0.02 -0.04 | 0.00 0.02 | 2.73 2.73", "O6 | 0.83 -0.45 -2.01 | 0.02 -0.02 0.01 | 0.00 0.02 | -1.41 -1.41", "O7 | 0.38 2.35 -2.19 | 0.00 -0.02 0.00 | 0.00 0.00 | -1.41 -1.41", "O8 | -0.11 -0.40 3.37 | 0.03 -0.02 -0.05 | 0.00 0.03 | -1.40 -1.40", "O9 | -0.09 -3.12 0.43 | -0.04 0.06 0.02 | 0.00 0.00 | -1.40 -1.41", "Hf4 | 3.93 -1.37 1.64 | -0.04 -0.08 0.00 | 0.00 0.00 | 2.76 2.77", "Hf5 | 0.91 -4.08 2.09 | 0.09 0.04 -0.01 | 0.00 0.00 | 2.76 2.77", "O10 | 2.75 -4.95 2.22 | -0.02 -0.17 0.14 | 0.00 0.00 | -1.38 -1.37", "O11 | -0.06 -5.56 3.26 | -0.02 -0.03 0.02 | 0.00 0.00 | -1.40 -1.41"]}, "curves_in_HSE06": {"columns": "x | Q in u½Å | the cell's energy in eV above its own minimum, of N_O–Y_Hf(0) | of N_O–Y_Hf(-1). Brackets mark a point that the curve leaves out, as one charge's electrons are changing their state there or before it, and a dash one that wasn't obtained.", "points": ["-0.32 | -1.72 | 2.677 | –", "-0.26 | -1.38 | 1.458 | –", "-0.18 | -0.99 | 0.625 | (5.048)", "-0.14 | -0.76 | 0.326 | (4.703)", "0.00 | 0.00 | 0.000 | (3.919)", "0.14 | 0.77 | 0.171 | 2.937", "0.29 | 1.54 | 0.500 | 1.961", "0.43 | 2.31 | 0.831 | 1.217", "0.57 | 3.07 | 1.096 | 0.678", "0.71 | 3.84 | 1.283 | 0.303", "0.86 | 4.61 | 1.424 | 0.076", "1.00 | 5.38 | 1.567 | 0.000", "1.19 | 6.43 | 1.856 | 0.143", "1.40 | 7.52 | 2.377 | 0.607", "1.60 | 8.60 | 3.188 | 1.414", "1.80 | 9.70 | (4.354) | 2.624"]}, "host_crystal": {"primitive_cell_Å": ["5.1136 0.0000 -0.0068", "0.0000 5.1816 0.0000", "-0.8647 0.0000 5.2237"], "supercell_matrix": [[-1, 2, -1], [1, 2, 1], [2, -1, -1]], "nearest_image_Å": 12.4, "means_over_directions_in_r²SCAN": {"optical_permittivity": 4.55, "static_permittivity": 17.6, "mean_longitudinal_optical_phonon_meV": 83}, "masses_of_one_band_and_valley_in_HSE06": {"electron": {"density_of_states": 1.6, "harmonic_mean": 1.3}, "hole": {"density_of_states": 3.1, "harmonic_mean": 2.7}}}, "notes_on_the_results": {"notes_with_values_in_HSE06_unless_they_name_another_method": ["This N_O–Y_Hf(0) lies 0.73 eV above the lowest that was found at that charge, and so is metastable. The level between the two charges' lowest states is at 2.08 eV from the valence band's edge.", "N_O–Y_Hf(0) is never the lowest charge (a negative U), by at least 0.02 eV: +1 and -2 are equal at 2.06 eV from the valence band's edge, though their lowest states and its own aren't all on one kind of site.", "At the other charge's structure N_O–Y_Hf(0) has a lower electronic state than the one whose values are given: by 0.59 eV in HSE06 (net spin 2 μB), 0.80 eV in DD-r²SCAN (net spin 2 μB), 0.87 eV in HISS (net spin 2 μB) and 0.48 eV in r²SCAN (net spin 2 μB).", "N_O–Y_Hf(-1) is never the lowest charge (a negative U), by at least 0.04 eV: +1 and -2 are equal at 2.06 eV from the valence band's edge, though their lowest states and its own aren't all on one kind of site.", "In HSE06, DD-r²SCAN, HISS and r²SCAN the carrier changes its orbital on the defect between the minima. The curves keep to one orbital, so barriers beyond that change are less sure.", "In HSE06, DD-r²SCAN, HISS and r²SCAN an atom moves by over 0.6 Å, so one straight vibration describes the change only roughly."]}, "run_times": ["HSE06 relaxation and search for lower electronic states in our DFT code, 4 runs (144 atoms): 31 to 44 s each on one H100.", "HSE06 in our DFT code: both charges' relaxations, the points of both curves, and the searches for lower electronic states (144 atoms): 345 s on one H100.", "HSE06 relaxation of the perfect supercell, and band edges in the primitive cell, in our DFT code (144 atoms): 19 s on one H200.", "HSE06 electron–phonon couplings with the band edges in our DFT code (144 atoms): 75 s on one H100.", "DD-r²SCAN in our DFT code: both charges' relaxations, the points of both curves, and the searches for lower electronic states (144 atoms): 465 s on one H100.", "DD-r²SCAN relaxation of the perfect supercell, and band edges in the primitive cell, in our DFT code (144 atoms): 17 s on one H200.", "HISS in our DFT code: both charges' relaxations, the points of both curves, and the searches for lower electronic states (144 atoms): 446 s on one H100.", "HISS relaxation of the perfect supercell, and band edges in the primitive cell, in our DFT code (144 atoms): 49 s on one H200.", "r²SCAN in our DFT code: both charges' relaxations, the points of both curves, and the searches for lower electronic states (144 atoms): 1,530 s on 32 vCPUs (Intel Xeon 6975P-C).", "r²SCAN relaxation of the perfect supercell, and band edges in the primitive cell, in our DFT code (144 atoms): 20 s on 32 vCPUs (AMD EPYC)."]}